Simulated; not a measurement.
{"title": "Sn dissolved in TiAl₃", "series": ["Guests in TiAl₃, on the Al site", "Guests in TiAl₃, on the Ti site", "Sn in intermetallic compounds, on a host atom's site"], "method": "Plane-wave PAW DFT in our DFT code, in a neutral periodic cell of the ideal crystal, of fixed size, at 0 K, with no zero-point energy or spin–orbit coupling. The learned potential PET-MAD-S 1.6 proposed starting structures, and gives none of the values. r²SCAN relaxed them with quicker settings: a 2×2×2 k-mesh, a smearing of 0.2 eV, coarser grids, larger cores for a host's late metals, and plane waves that fade out around 390 eV. r²SCAN's energies are single points at those structures, on a 6×6×5 mesh (interpolated from a coarser one) with that cutoff at 390 eV and a search for lower electronic and magnetic states, and are extrapolated from a smearing of 0.1 eV to none. PBEsol, RPBE and optB86b-vdW gave single points on the coarse mesh, with spin only where r²SCAN has moments and with those structures stretched to each one's own lattice, and take r²SCAN's correction for the mesh.", "definitions": "A solution energy is that of putting one guest atom in the crystal, and is positive where that costs energy. The guest comes from white (β) Sn. A removed host atom goes to a reservoir at either of two limits. Each is where the host meets that pure element (hexagonal close-packed Ti; face-centred cubic Al) or, if that comes first, where the other element's vacancies cost nothing. Each method has its own limits, which are named as in r²SCAN. These are outer bounds, which ignore antisites, the host's other compounds and any that the guest would form. A relaxation volume is by how much the defect would swell the crystal at a fixed shape (which the bulk modulus also assumes), from the cell's pressure. The strain energy is roughly what that swelling would take off the solution energy, and hasn't been taken off. A route's highest saddle includes the making of any vacancy, and so is its activation energy in equilibrium, along its easiest direction. Routes and sites that aren't listed aren't compared, and may be lower.", "known_errors": "These solution energies haven't been checked against measurements. In compounds, activation energies were on average 51% off the measured ones, and 9 of 10 were too high. That misses our mark for the values. In tests, a final mesh 1.6 times as dense moved 9 solution energies by 0.03 eV on average (0.9% of their size, and 0.06 eV at most). Cells of twice the size moved 15 solution energies by 0.05 eV on average (1.4% of their size, and 0.19 eV at most). VASP in our DFT code's place moved 9 solution energies by 0.01 eV on average (0.3% of their size, and 0.03 eV at most).", "doubts": ["Some of these results are doubtful; see the notes after them."], "host": {"name": "TiAl₃", "structure": "TiAl₃ type", "space_group": "I4/mmm (139)", "r²SCAN lattice constants, Å": [3.825, 3.825, 8.56], "r²SCAN bulk modulus, GPa": 115, "supercell": "108 sites, at least 11.48 Å from their images", "formation energy, eV per atom": {"r²SCAN": -0.43, "PBEsol": -0.4, "RPBE": -0.39, "optB86b-vdW": -0.4}, "r²SCAN mean Bader charges, e": {"Ti": 0.9, "Al": -0.3}, "r²SCAN chemical potentials, in eV from the pure elements'": {"Ti-rich": {"Ti": 0.0, "Al": -0.58}, "Al-rich": {"Ti": -1.74, "Al": 0.0}}}, "sites": {"on the Ti site": {"solution energy, eV": {"against pure Ti": {"r²SCAN": 3.43, "PBEsol": 3.04, "RPBE": 3.03, "optB86b-vdW": 3.09}, "Ti-rich": {"r²SCAN": 3.43, "PBEsol": 3.04, "RPBE": 3.03, "optB86b-vdW": 3.09}, "Al-rich": {"r²SCAN": 1.7, "PBEsol": 1.43, "RPBE": 1.48, "optB86b-vdW": 1.48}}, "agreement": "r²SCAN, PBEsol, RPBE and optB86b-vdW put its value against pure Ti from 3.03 to 3.43 eV, a spread of 12% of r²SCAN's value.", "in r²SCAN": {"guest's nearest atoms' distances, Å": {"Al": [2.81, 2.82, 2.83, 2.83, 2.96, 2.96, 2.97, 2.97, 2.97, 2.97, 2.98, 2.98]}, "guest's Bader charge, e": -0.94, "guest's Bader volume, Å³": 25.2, "guest's moment, μB": 0.0, "relaxation volume, Å³": 11.9, "those distances in the perfect crystal, Å": {"Al": [2.71, 2.71, 2.71, 2.71, 2.87, 2.87, 2.87, 2.87, 2.87, 2.87, 2.87, 2.87]}, "guest's distance from the site, Å": 0.02, "largest move of a host atom, Å": 0.12, "strain energy of the fixed cell, eV": 0.03, "atoms around the guest (x y z from it, Å)": "Al -1.99 -1.98 0.00; Al 2.00 -1.98 0.00; Al -1.99 2.01 0.00; Al 1.99 2.01 0.00; Al 0.01 -2.00 2.18; Al 0.01 -2.00 -2.18; Al -2.02 0.02 2.18; Al -2.02 0.02 -2.18; Al 2.02 0.02 2.17; Al 2.03 0.02 -2.18; Al 0.01 2.03 -2.17; Al 0.00 2.03 2.17"}}, "on the Al site": {"solution energy, eV": {"against pure Al": {"r²SCAN": 0.37, "PBEsol": 0.25, "RPBE": 0.42, "optB86b-vdW": 0.36}, "Ti-rich": {"r²SCAN": -0.21, "PBEsol": -0.29, "RPBE": -0.1, "optB86b-vdW": -0.18}, "Al-rich": {"r²SCAN": 0.37, "PBEsol": 0.25, "RPBE": 0.42, "optB86b-vdW": 0.36}}, "agreement": "r²SCAN, PBEsol, RPBE and optB86b-vdW put its value against pure Al from 0.25 to 0.42 eV, a spread of 46% of r²SCAN's value.", "in r²SCAN": {"guest's nearest atoms' distances, Å": {"Al": [2.78, 2.78, 2.78, 2.78, 2.97, 2.97, 2.97, 2.97], "Ti": [2.88, 2.88, 2.88, 2.89]}, "guest's Bader charge, e": -1.54, "guest's Bader volume, Å³": 26.4, "guest's moment, μB": 0.0, "relaxation volume, Å³": 6.5, "those distances in the perfect crystal, Å": {"Al": [2.71, 2.71, 2.71, 2.71, 2.87, 2.87, 2.87, 2.87], "Ti": [2.87, 2.87, 2.87, 2.87]}, "guest's distance from the site, Å": 0.0, "largest move of a host atom, Å": 0.1, "strain energy of the fixed cell, eV": 0.01, "atoms around the guest (x y z from it, Å)": "Al -1.97 1.97 0.00; Al 1.97 1.97 0.00; Al -1.97 -1.97 0.00; Al 1.97 -1.97 0.00; Ti 0.00 1.92 -2.15; Ti 0.00 -1.92 -2.15; Ti -1.92 0.00 2.15; Ti 1.92 0.00 2.15; Al 1.95 0.00 -2.23; Al 0.00 -1.95 2.23; Al -1.95 0.00 -2.24; Al 0.00 1.95 2.24", "each Wyckoff site's energy over the lowest, with the quicker settings, eV": [["2b", 0.22], ["4d", 0.0]]}}}, "compared": {"Ti-rich": {"lowest of these sites": {"r²SCAN": "Al site", "PBEsol": "Al site", "RPBE": "Al site", "optB86b-vdW": "Al site"}, "each route's highest saddle over the guest on its lowest site, eV": {"by Al vacancies": {"r²SCAN": 2.71, "PBEsol": 2.57, "RPBE": 2.36, "optB86b-vdW": 2.43}}}, "Al-rich": {"lowest of these sites": {"r²SCAN": "Al site", "PBEsol": "Al site", "RPBE": "Al site", "optB86b-vdW": "Al site"}, "each route's highest saddle over the guest on its lowest site, eV": {"by Al vacancies": {"r²SCAN": 3.29, "PBEsol": 3.11, "RPBE": 2.88, "optB86b-vdW": 2.96}}}}, "notes_on_the_results": {"doubts": ["The route by Al vacancies has doubts, which its own record lists."]}, "run_times": ["r²SCAN relaxation of the perfect supercell, in our DFT code (108 atoms): 36 s on 16 vCPUs (AMD EPYC).", "r²SCAN single points at the full cutoff, on the fine mesh with a search for lower electronic states, and on the coarse mesh, in our DFT code, 3 runs (108 atoms): 434 to 599 s each on 16 vCPUs (AMD EPYC).", "single points in PBEsol, RPBE, optB86b-vdW, in our DFT code, 3 runs (108 atoms): 72 to 131 s each on 8 vCPUs (AMD EPYC).", "relaxations of a reference crystal or molecule in each functional, in our DFT code, 8 runs (2 to 4 atoms): 5 to 49 s each on 8 vCPUs (AMD EPYC).", "a search for single sites' forms with the learned potential PET-MAD-S 1.6, which only proposes structures, 2 runs (108 atoms): 165 to 215 s each on 4 vCPUs (AMD EPYC).", "r²SCAN relaxations of one site, in our DFT code, 2 runs (108 atoms): 43 to 94 s each on 8 vCPUs (AMD EPYC)."]}